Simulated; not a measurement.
{"formula": "KHg2F7", "space_group": "Cmmm", "property": "plasma frequency and Fermi velocity", "method": {"name": "r²SCAN", "program": "The DFT code and BoltzTraP2 26.3.1", "known_error": "In our tests on 28 metals, its plasma frequencies missed the measured ones by 13% in the median and were mostly too high, most of all in the magnets Fe and FeSn, at 1.7 and 2.6 times the measured."}, "notes": ["BoltzTraP2 interpolated the bands from 531 irreducible k-points. The sums over the Fermi surface are at 300 K, without spin–orbit coupling. The plasma frequency is Drude's, unscreened. All electrons are taken to have one mean free path λ, which isn't calculated. Correlations that make electrons heavier are left out.", "These are the figures of the magnetic order that is given, and can change much with that order.", "The remaining notes are on the crystal's structure and ground state.", "Without a U, r²SCAN can turn an insulating oxide or halide with moments into a metal.", "r²SCAN can give a metal moments that are too large, or that the real one lacks, and can choose the wrong order."], "caution": "The crystal's structure or ground state is in some doubt; see the notes after the results.", "structure": {"cell": {"a": 6.726, "b": 11.711, "c": 4.254}, "sites": [["K", "2a", 0, 0, 0], ["Hg", "4j", 0, 0.3146, 0.5], ["F", "2c", 0.5, 0, 0.5], ["F", "4i", 0, 0.3114, 0], ["F", "8q", 0.1848, 0.1437, 0.5]], "relaxed_in": "r²SCAN", "starting_structure": "a calculated one from the Alexandria database"}, "values": {"plasma_frequency_eV": 2.67, "rms_fermi_velocity_1e5_m_per_s": 4.13, "resistivity_times_mean_free_path_1e-16_ohm_m2": 30.1, "lowest_plasma_frequency_eV": 0.99, "highest_plasma_frequency_eV": 3.99, "resistivity_times_mean_free_path_along_best_axis_1e-16_ohm_m2": 15.2, "resistivity_times_mean_free_path_along_worst_axis_1e-16_ohm_m2": 141, "spin_polarisation_of_current_percent": -34}, "ground_state": {"method": "r²SCAN", "program": "dft", "energy_above_hull_meV_per_atom": 74, "magnetic_order": "ferromagnetic", "kind_of_order_is_decided_in_this_method": false}, "notes_on_the_results": {"notes": ["The plasma frequency is 3.99 eV along c, 2.09 along a and 0.99 along b, with a root mean square of 2.67.", "The resistivity times λ is 15.2 × 10⁻¹⁶ Ω m² along c, 37.6 along a and 141 along b, with a harmonic mean of 30.1.", "The mean plasma frequency is 1.53 eV for the majority spin and 2.18 eV for the minority spin, which add in squares. In these sums the two spins have 0.11 and 0.16 states per eV and atom, with root-mean-square velocities of 3.69 and 4.40 × 10⁵ m/s. With one relaxation time, the current's spin polarisation is 34%, in favour of the minority spin.", "The remaining notes are on the crystal's structure and ground state.", "The magnetic order is undecided, since the lowest states are too close to rank with confidence."]}, "run_times": {"this_property": ["r²SCAN single point with band energies, 5 runs (10 atoms, 600 k-points, spin-polarised): from 28 s (bands at 96 k-points) to 45 s (bands at 320 k-points) on 16 vCPUs (Intel Xeon), summing to 3.1 min.", "BoltzTraP2, band interpolation and Boltzmann transport, 3 runs (10 atoms, 7 bands): from 6 s (96 irreducible k-points) to 6 s (531 irreducible k-points) on 4 vCPUs (AMD EPYC), summing to 18 s.", "Together these used 51 vCPU-minutes."]}}